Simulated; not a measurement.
{"material": "amorphous Ni₆₀Nb₃₁Mo₉", "family": "amorphous metals", "design": {"base": "Ni", "second": "Nb", "second_percent": 31, "third": "Mo", "third_percent": 9, "fourth": null, "fourth_percent": 0}, "nominal_atomic_percent": {"Mo": 9.0, "Nb": 31.0, "Ni": 60.0}, "method": "The learned potential PET-MAD-S 1.6 cooled 6 melts of about 100 atoms (starting temperature 1800 to 2300 K) at 14 to 18 K/ps, with its pressure corrected to DFT's, to 45% of their starting temperature, and then to 300 K in a few ps. r²SCAN then relaxed each glass's atoms and volume at 0 K. So fast a quench leaves more disorder than a real glass has, and the composition may really crystallise or unmix. VASP then calculated the cells in r²SCAN at one k-point, without spin. A cell counts as relaxed if no force is over 0.15 eV/Å. For the moduli, our DFT code relaxed the atoms of each cell further, to a tolerance of 0.01 eV/Å, in r²SCAN at one k-point, at VASP's volume and with spin treated as in VASP. In the cells that gave moduli, no atom moved by more than 0.09 Å. Our DFT code then relaxed the atoms again under each of six strains, at ±1%. A cell gives no moduli if an atom then moves by over 0.15 Å. The cells that stay elastic may be stiffer than the others. A standard error from two or three cells can be far too small. One k-point is coarse for a metal, so a finer mesh could move the moduli either way. The moduli are Voigt's averages, an upper bound. Neighbours are counted within the mean of their solid-angle shells, and their means are over the atoms. The mean bond length averages each kind of bond's median. In the list of neighbours alone, the pairs of Nb with any metal are instead counted up to the first minimum in each pair's radial distribution function, pooled over our metallic glasses: 3.86 Å for Mo–Nb, 3.90 Å for Nb–Nb and 3.58 Å for Nb–Ni. Those minima are broad, and cutoffs that were 0.1 Å shorter would lower the count around Nb by 2%. The longest of those pairs needn't touch. The solid-angle shells leave out a large atom's furthest neighbours, so the mean coordination number is under this list's average of 13.1, and the mean bond length is shorter than it would be over this list's pairs. Counts up to those minima weren't in the check against measurements. The formation energy is from the elements' crystals and molecules, whose runs had their own cutoff and k-meshes, with no correction.", "check_against_measurements": {"summary": "Against measurements on amorphous metals, this method's mean error, and its root-mean-square error in a change, were: density 3% high and 9% (31 cases); Young's modulus 9% low and 17% (58 cases, and 2 with no value). Over amorphous materials of all sorts, they were 1% high and 2% for 50 bond lengths, and 1% high and 13% for 53 coordination numbers. No formation energy or thermal conductivity was compared. Magnetisations were compared almost only for alloys rich in Fe, Co and Ni. The spins start parallel, so a dilute alloy can keep a moment here and really be no ferromagnet, as Co₄₅Y₅₅ did, with 0.12 T. Moduli for which DFT relaxed the atoms under strain, as here, weren't compared with measurements. In those that were, a learned potential proposed how the atoms shift, which relaxes them less fully, and so gives stiffer values. So this record's method is probably further below measured moduli, on average, than that comparison shows.", "properties": {"density": {"bar": "missed, with an error in a change of 9%, against a bar of 5.5% and 80% for predicting no change", "least_change_taken_as_resolved": "10%"}, "Young's modulus": {"bar": "unchecked", "least_change_taken_as_resolved": "22%"}}}, "density_g_per_cm3": {"mean": 9.042, "standard_error": 0.006, "cells": 6}, "youngs_modulus_gpa": {"mean": 130.491, "standard_error": 3.396, "cells": 3}, "mean_coordination": {"mean": 12.137, "standard_error": 0.046, "cells": 6}, "mean_bond_length_angstrom": {"mean": 2.66, "standard_error": 0.003, "cells": 6}, "formation_energy_ev_per_atom": {"mean": -0.058, "standard_error": 0.004, "cells": 6}, "reuss_lower_bound_on_youngs_modulus_gpa": 117.277, "neighbours": {"Mo": {"Mo": {"number": 1.593, "median_distance_angstrom": 2.714}, "Nb": {"number": 5.574, "median_distance_angstrom": 2.968}, "Ni": {"number": 6.241, "median_distance_angstrom": 2.626}}, "Nb": {"Mo": {"number": 1.618, "median_distance_angstrom": 2.968}, "Nb": {"number": 4.72, "median_distance_angstrom": 3.174}, "Ni": {"number": 9.118, "median_distance_angstrom": 2.655}}, "Ni": {"Mo": {"number": 0.936, "median_distance_angstrom": 2.626}, "Nb": {"number": 4.711, "median_distance_angstrom": 2.655}, "Ni": {"number": 6.106, "median_distance_angstrom": 2.518}}}, "notes_on_the_results": {"remarks": ["Cell 2 gave no elastic constants. An atom moved by over 0.15 Å under a strain of 1%, which doesn't count as elastic.", "Cell 5 gave no elastic constants. An atom moved by over 0.15 Å under a strain of 1%, which doesn't count as elastic.", "Cell 6 gave no elastic constants. An atom moved by over 0.15 Å under a strain of 1%, which doesn't count as elastic."]}, "run_times": ["tight r²SCAN relaxation in our DFT code, 6 runs (98 to 102 atoms): 38 to 52 s each on 16 vCPUs (AMD EPYC).", "r²SCAN relaxations in our DFT code at a strain of each sign, 25 runs (98 to 102 atoms): 60 to 250 s each on 16 vCPUs (AMD EPYC, Intel Xeon)."]}